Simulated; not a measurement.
{"formula": "K3MnCrO8", "space_group": "R3m", "property": "point defect", "of": {"defect": "O vacancy", "site": ["O", "9b", 0.1821, 0.8179, 0.2984]}, "method": {"name": "DD-RSH-CAM supercell at one k-point, with the atoms held where r²SCAN left them after a search in PBEsol, and corrected for its size", "program": "VASP 6.6.1, with our DFT code for the band gap and the permittivities, and pydefect 0.10.1 for the correction", "known_error": "Seven anion vacancies' levels were 0.2 eV from measured ones on average."}, "notes": ["VASP then ran DD-RSH-CAM on four of the defect's structures and on the perfect cell, with the atoms held. Those are the states that were stable in r²SCAN or might become so, and the hybrid hasn't tested any other charge. The valence-band top is the perfect cell's highest level, moved by r²SCAN's step from its k-point to the true top, and the gap of 4.0 eV is DD-RSH-CAM's by our DFT code. DD-RSH-CAM's share of exact exchange falls from 100% at short range to 33% at long range, which is the inverse of the crystal's electronic permittivity, and is half way between at 0.4 Å. Where a band edge is made of d levels whose shell isn't full, DD-RSH-CAM's gap can be far too wide: by 1 to 3 eV in the monoxides from MnO to NiO (Liu et al., 2020, J. Phys.: Condens. Matter 32, 015502). In our tests it is 0.7 eV too wide in TiO₂, whose shell is empty, and in LiCoO₂, whose cobalt has no moment, it is 6.5 eV where HSE06 gives 4.2."], "caution": "Some of these results are doubtful; see the notes after them.", "structure": {"cell": {"a": 5.755, "c": 21.16}, "sites": [["K", "3a", 0, 0, 0], ["K", "3a", 0, 0, 0.1935], ["K", "3a", 0, 0, 0.4054], ["Mn", "3a", 0, 0, 0.6066], ["Cr", "3a", 0, 0, 0.7921], ["O", "3a", 0, 0, 0.5316], ["O", "3a", 0, 0, 0.8696], ["O", "9b", 0.1547, 0.8453, 0.7653], ["O", "9b", 0.1821, 0.8179, 0.2984]], "relaxed_in": "r²SCAN", "starting_structure": "a calculated one from the Materials Project"}, "values": {"host_band_gap_eV": 4.0, "stable_charges": null, "transition_levels": [{"charges": "+1/0", "above_valence_band_eV": null, "below_conduction_band_eV": null}]}, "ground_state": {"method": "r²SCAN", "program": "our DFT code", "energy_above_hull_meV_per_atom": 8, "magnetic_order": "none"}, "notes_on_the_results": {"notes": ["Charges from +2 to 0 were calculated, in a supercell of 52 atoms whose images lie 9.7 Å apart. There, at one mean-value k-point, away from Γ, VASP relaxed nine defect structures with PBEsol, and then, with r²SCAN, the best at each charge that the defect held. A relaxation stops, often at its first step in the second functional, once it is predicted to gain under 4 meV more in the first or 8 meV in the second, and that gain is counted. One that runs out of steps may have up to 50 meV left. The size correction (after Kumagai and Oba) uses a static permittivity of 5.7 to 8.5 by axis. Of two sites it is on the one that is lowest at a charge of +2, by 0.39 eV in PBEsol. Its other charges were started only there, and on another site its levels may differ. Of the four sites that O has, only three were calculated.", "As the Fermi level rises through the gap, the defect's charge seems to go from +1 to 0. (+1/0) isn't settled: at a charge of 0, a further electron may well be held like the one before it, but this method can't show by how much. It isn't known whether the defect can turn negative.", "Counting from the valence-band top, the study from r²SCAN's energies, in HSE06's gap of 2.1 eV, has (+2/+1) at 0.53 eV; (+1/0) not settled. That puts (+2/+1) 1.52 eV below HSE06's conduction-band bottom.", "At a charge of +1, with one unpaired electron and 53% of the atoms' spin on four Mn, its nearest Mn (at first 1.60 Å away) moves about 0.95 Å outwards.", "At a charge of +1, DD-RSH-CAM leaves a force of 6.5 eV/Å, net of any in the perfect cell, on an atom, so that state might gain up to some tenths of an eV by relaxing.", "It didn't settle on every site, so a lower one may have been missed. At a charge of +1 the host's own atoms have taken moments in the hybrid, which the runs without spin lack. That can make it far too stable, so these levels and energies can't be trusted.", "These further numbers aren't settled. By DD-RSH-CAM's own states, at +2, +1 and 0, (+1/0) lies 3.75 eV inside the conduction band. A level so far inside a band says little of the defect, since one of its two states is then far from the lowest at its charge.", "The remaining notes are on the crystal's structure and ground state.", "At its size, the gap in r²SCAN is typically 20 to 40% too narrow, by our tests, and can be under half the real one."]}, "run_times": {"this_property": ["Our DFT code, r²SCAN DFPT permittivity and Born charges with their ground state (13 atoms, 128 k-points, further k-points of its own for the field's response): 23 s on 16 vCPUs (AMD EPYC).", "Our DFT code, RPA@r²SCAN dielectric matrix at one q-point with its ground state (13 atoms, 4 k-points, 844 empty bands, 150 eV screening cutoff): 17 s on 16 vCPUs (Intel Xeon).", "Our DFT code, DD-RSH-CAM single point (13 atoms, 108 k-points): 93 s on 16 vCPUs (Intel Xeon).", "Our DFT code, DD-RSH-CAM's screened stand-in single point with band energies (13 atoms, 108 k-points, bands at 2 k-points): 1.9 min on 16 vCPUs (Intel Xeon).", "Our DFT code, r²SCAN single point (13 atoms, 4×4×4 k-mesh): 12 s on 4 vCPUs (Intel Xeon).", "Our DFT code, HSE06 single point with band energies (13 atoms, 108 k-points, bands at 2 k-points): 93 s on 16 vCPUs (Intel Xeon).", "Our DFT code, r²SCAN single point with band energies (13 atoms, 108 k-points, bands at 4 k-points): 18 s on 4 vCPUs (Intel Xeon).", "Our DFT code, r²SCAN DFPT Γ-point phonons, permittivity and Born charges with their ground state (13 atoms, 128 k-points, further k-points of its own for the field's response): 52 s on 16 vCPUs (AMD EPYC).", "pydefect, finite-size charge corrections, 11 runs: 2 s each on 4 vCPUs, summing to 22 s.", "Its runs, timed or not, include those on the perfect crystal, and the semilocal search for the defect's structures."]}}